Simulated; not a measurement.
{"formula": "CrVMoO7", "space_group": "P-1", "property": "relaxed structure and formation energy", "method": {"name": "r²SCAN+U (U = 1 eV on Cr, 1 eV on V and 2.7 eV on Mo)", "program": "dft", "known_error": "On oxides and halides with a U in our tests, it missed measured formation enthalpies by 0.03 eV per atom and volumes by 1% on average. Its competing phases and elements may have used any of our builds. Put on one zero, their energies agreed within 0.13 meV per atom in nine of ten, but about one magnetic run in fifty ended in another state."}, "notes": ["A learned potential took the relaxation's first steps, and DFT finished it. No distortion of lower symmetry was looked for, except any that an order of spins or orbitals brings, so the crystal may be unstable against one.", "The hull is built from a list of measured and predicted phases of these elements, in the same method. Most of those were relaxed by a learned potential and then loosely by DFT, which in a few left the potential's cell as it was.", "The energies of the metals with a U, and of O₂, F₂ and Cl₂, each have a shift that is fitted to measured formation enthalpies.", "A label such as O1 counts that element's sites, in the structure's order.", "The formation energy is relative to Cr's fitted energy, V's fitted energy, Mo's fitted energy and O₂'s fitted energy.", "Our list of phases has no other structure of this formula, so none was compared.", "Its gap is called direct or indirect in the zone of the magnetic cell, which is twice as large as the crystal's primitive cell and folds its bands.", "In our tests on oxides, the gap in r²SCAN with a U missed measured ones by 0.5 eV on average, and was about as often too wide as too narrow.", "r²SCAN+U can choose the wrong magnetic order, or give one to a crystal that really has none."], "values": {"formation_energy_eV_per_atom": -2.182, "energy_above_hull_meV_per_atom": 5, "band_gap_eV": 2.49, "gap_is_direct": false, "least_direct_gap_eV": 2.52, "density_g_per_cm3": 3.7, "volume_Å3_per_atom": 13.97, "magnetic_order": "antiferromagnetic", "kind_of_order_is_decided_in_this_method": true, "net_moment_μB_per_formula_unit": 0.0, "dimensions_of_bonding": 3, "is_polar": false, "nearest_neighbours_Å": {"V–O": 1.65, "Mo–O": 1.7, "Cr–O": 1.94}, "neighbours": {"Cr": "6 O at 1.94 to 2.00 Å [CrO₆ octahedron, angles 80 to 95°]", "V": "4 O at 1.65 to 1.80 Å [VO₄ tetrahedron]", "Mo": "4 O (1 at 1.70, 2 at 1.76 and 1 at 1.86 Å) [MoO₄ tetrahedron]", "O1 and O7": "1 Mo at 1.76 Å and 1 Cr at 1.94 to 1.96 Å (Mo–O–Cr 149 to 164°)", "O2": "1 V at 1.76 Å and 2 Cr at 1.99 and 2.00 Å", "O3 and O6": "1 V at 1.65 to 1.66 Å and 1 Cr at 1.94 Å (V–O–Cr 153 to 162°)", "O4": "1 Mo at 1.70 Å", "O5": "1 V at 1.80 Å and 1 Mo at 1.86 Å (V–O–Mo 150°)"}, "shortest_distances_of_other_pairs_Å": {"Cr–Cr": 3.05, "Cr–V": 3.3, "V–Mo": 3.53, "Cr–Mo": 3.58}, "lowest_mixture_of_other_formulas": [{"formula": "Cr2V4O13", "space_group": "P2_1/c", "share_of_atoms": 0.475, "formation_energy_eV_per_atom": -2.358, "structure_is_from": "the Materials Project"}, {"formula": "Cr2Mo3O12", "space_group": "Pbcn", "share_of_atoms": 0.425, "formation_energy_eV_per_atom": -2.062, "structure_is_from": "the Materials Project"}, {"formula": "MoO3", "space_group": "P2_1/c", "share_of_atoms": 0.1, "formation_energy_eV_per_atom": -1.901, "structure_is_from": "the Materials Project"}], "energy_above_that_mixture_meV_per_atom": 5}, "measured": ["Measured at 153 K: a = 5.527 Å, b = 6.582 Å, c = 7.865 Å, α = 83.81°, β = 89.87° and γ = 77.99° (Wang et al., Inorganic Chemistry, 1998; COD 4322868). The relaxed volume is 0.4% larger. In the measured cell, the relaxed fractional coordinates put every atom within 0.07 Å of its measured place.", "The measured magnetic order of its Cr atoms is antiferromagnetic, at 5 K, by neutron diffraction, on a powder (Hase et al., Physical Review B, 2017).", "The measured Néel temperature of its Cr atoms is 26.5 K, from the heat capacity, on a pressed pellet (Hase et al., arXiv:1702.04828, 2017).", "A real order can be non-collinear, or repeat over a longer distance than any of the few arrangements that are calculated.", "Measured: volume 13.91 Å³/atom (153 K, diffraction).", "Measured: volume 13.93 Å³/atom (293 K, diffraction)."], "structure": {"cell": {"a": 5.523, "b": 6.608, "c": 7.867, "alpha": 83.85, "beta": 90.49, "gamma": 78.26}, "sites": [["Cr", "2i", 0.1733, 0.3124, 0.0951], ["V", "2i", 0.3112, 0.7605, 0.164], ["Mo", "2i", 0.2874, 0.7898, 0.6091], ["O", "2i", 0.0591, 0.6822, 0.7181], ["O", "2i", 0.108, 0.6235, 0.0745], ["O", "2i", 0.2062, 0.0123, 0.1119], ["O", "2i", 0.2091, 0.0538, 0.5973], ["O", "2i", 0.3366, 0.7034, 0.3926], ["O", "2i", 0.4105, 0.3092, 0.9149], ["O", "2i", 0.437, 0.2911, 0.2649]], "relaxed_in": "r²SCAN+U (U = 1 eV on Cr, 1 eV on V and 2.7 eV on Mo)", "before_relaxation": {"source": "a measured one from the Crystallography Open Database", "space_group": "P-1", "cell": {"a": 5.527, "b": 6.582, "c": 7.865, "alpha": 83.81, "beta": 89.87, "gamma": 77.99}, "sites": [["Cr", "2i", 0.1677, 0.3142, 0.0964], ["V", "2i", 0.3111, 0.7584, 0.1654], ["Mo", "2i", 0.2982, 0.7889, 0.6103], ["O", "2i", 0.0686, 0.6836, 0.7194], ["O", "2i", 0.1052, 0.6236, 0.0762], ["O", "2i", 0.2057, 0.0113, 0.1111], ["O", "2i", 0.22, 0.0528, 0.6005], ["O", "2i", 0.3394, 0.7033, 0.3934], ["O", "2i", 0.4109, 0.3114, 0.9168], ["O", "2i", 0.4255, 0.2932, 0.2656]]}}, "notes_on_the_results": {"notes": ["Through its 6 O, Cr shares an edge with 1 Cr, and corners with 4 V and 2 Mo. Through its 4 O, V shares corners with 4 Cr and 1 Mo. Through its 4 O, Mo shares corners with 2 Cr and 1 V.", "The MoO₃ in the mixture lies 29 meV per atom below a measured form, which is in space group Pnma (COD 9014987).", "The relaxed crystal is itself among the listed phases, one from the Materials Project, and the Materials Project or the COD lists a sample in its space group.", "Occupations of the d shells' natural orbitals, out of 1 for each spin, with U = 1 eV on Cr and 2.7 eV on Mo and 1 eV on V: Cr, majority 0.96 × 2, 0.95, 0.30, 0.29 and minority 0.24, 0.23, 0.10, 0.09, 0.08; V, majority 0.36, 0.34, 0.32, 0.31, 0.30 and minority 0.36, 0.34, 0.31, 0.29, 0.28; Mo, 0.42, 0.41, 0.40, 0.39, 0.36 in both spins."]}, "run_times": {"relaxation_and_ground_state": ["r²SCAN+U single point, 24 runs (spin-polarised): from 5 s (20 atoms, 48 k-points, light settings) to 42 s (40 atoms, 80 k-points) on 16 vCPUs, summing to 6.2 min.", "r²SCAN+U single point (20 atoms, 36 k-points, light settings): 16 s on 4 vCPUs (AMD EPYC).", "r²SCAN+U relaxation (20 atoms, 36 k-points, spin-polarised, 8 steps): 17 s on 16 vCPUs (AMD EPYC).", "r²SCAN+U single point with band energies, 3 runs (40 atoms, 80 k-points, spin-polarised): from 53 s (bands at 30 k-points) to 72 s (bands at 86 k-points) on 16 vCPUs (AMD EPYC), summing to 3.1 min.", "Together these used 2.6 vCPU-hours."]}}